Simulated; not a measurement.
{"formula": "CsHSeO3", "space_group": "P-1", "property": "electric field gradients and quadrupole couplings", "method": {"name": "r²SCAN", "program": "dft", "known_error": "In our tests on 74 crystals, 83 quadrupole couplings of various elements lay typically 10% from the measured ones, and within 25% four times in five, though small ones can be far off."}, "notes": ["The gradients are for atoms at rest. Vzz is the tensor's principal value of largest size. A coupling is the size of eQVzz/h, for the isotope's tabulated quadrupole moment Q (Stone, IAEA, INDC(NDS)-0833, 2021). A site's number counts its element's sites in the structure's order.", "Our tests had no ²H. Where water or a CH₃, NH₃ or NH₄ group turns, a measured coupling is an average, and can be far smaller.", "The remaining notes are on the crystal's structure and ground state.", "The gap in r²SCAN is typically 20 to 30% too narrow, by our tests."], "caution": "Some of these results are doubtful; see the notes after them.", "structure": {"cell": {"a": 5.558, "b": 6.149, "c": 7.099, "alpha": 110.33, "beta": 107.21, "gamma": 91.26}, "sites": [["Cs", "2i", 0.136, 0.3601, 0.2644], ["H", "2i", 0.2646, 0.9073, 0.4609], ["Se", "2i", 0.4437, 0.173, 0.8136], ["O", "2i", 0.2624, 0.8508, 0.2044], ["O", "2i", 0.2679, 0.9053, 0.6017], ["O", "2i", 0.3457, 0.3817, 0.7237]], "relaxed_in": "r²SCAN", "starting_structure": "a calculated one from the Open Quantum Materials Database"}, "values": {"sites": {"Cs": {"Vzz_1e21_V_per_m2": -4.77, "asymmetry": 0.98, "isotope": "133Cs", "quadrupole_coupling_size_MHz": 0.395, "highest_NQR_line_MHz": 0.076}, "H": {"Vzz_1e21_V_per_m2": 2.86, "asymmetry": 0.14, "isotope": "2H", "quadrupole_coupling_size_MHz": 0.198, "highest_NQR_line_MHz": 0.155}, "Se": {"Vzz_1e21_V_per_m2": -38.2, "asymmetry": 0.49}, "O1": {"Vzz_1e21_V_per_m2": 13.8, "asymmetry": 0.15, "Vzz_axis": "towards a neighbouring Se", "isotope": "17O", "quadrupole_coupling_size_MHz": 8.56, "highest_NQR_line_MHz": 2.56}, "O2": {"Vzz_1e21_V_per_m2": -13.1, "asymmetry": 0.92, "Vzz_axis": "at 89° to the line to its nearest atom, an H", "isotope": "17O", "quadrupole_coupling_size_MHz": 8.08, "highest_NQR_line_MHz": 2.17}, "O3": {"Vzz_1e21_V_per_m2": 14.1, "asymmetry": 0.19, "Vzz_axis": "towards a neighbouring Se", "isotope": "17O", "quadrupole_coupling_size_MHz": 8.72, "highest_NQR_line_MHz": 2.6}}}, "ground_state": {"method": "r²SCAN", "program": "dft", "energy_above_hull_meV_per_atom": 0, "magnetic_order": "none"}, "notes_on_the_results": {"notes": ["By Löwdin's projections, O1's p orbital along the axis of Vzz holds 1.39 electrons, and the two across it 1.77 each on average; O2's p orbital along the axis of Vzz holds 1.88 electrons, and the two across it 1.53 each on average; O3's p orbital along the axis of Vzz holds 1.38 electrons, and the two across it 1.77 each on average. These counts move charge from anions to cations, so they compare only between sites with like neighbours, and to about 0.03 electron. In our tests such counts followed large changes of a gradient, but not always those of about 10%.", "Where the asymmetry is near 1, Vzz's sign and axis say little."]}, "run_times": {"this_property": ["r²SCAN single point with electric field gradients (12 atoms, 180 k-points): 6 s on 16 vCPUs (AMD EPYC).", "r²SCAN single point (12 atoms, 180 k-points): 15 s on 16 vCPUs (Intel Xeon).", "Together these used 5.6 vCPU-minutes."]}}